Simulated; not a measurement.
{"formula": "C14H14O2S2", "space_group": "C2/c", "property": "relaxed structure and formation energy", "method": {"name": "r²SCAN+rVV10", "program": "dft", "known_error": "On molecular and organic crystals with hydrogen in our tests, none with a Hubbard U, it put 14 formation energies 0.1 eV per atom below their measured enthalpies, and made volumes 5% too small, on average. Its competing phases and elements may have used any of our builds. Put on one zero, their energies agreed within 0.13 meV per atom in nine of ten, but about one magnetic run in fifty ended in another state."}, "notes": ["The hull is built from a list of measured and predicted phases of these elements, in the same method. Most of those were relaxed by a learned potential and then loosely by DFT, which in a few left the potential's cell as it was.", "The formation energy leaves out zero-point energy, which matters with so much hydrogen.", "The cohesive energy is relative to free atoms, and not to free molecules.", "An organic compound can lie far above the hull and still keep, since its bonds change only over high barriers.", "The groups are judged by their atoms' distances, and leave out bonds to metals.", "A label such as C1 counts that element's sites, in the structure's order.", "The formation energy is relative to graphite, H₂ molecules, O₂ molecules and orthorhombic S₈.", "Our list of phases has no other structure of this formula, so none was compared.", "In a crystal of molecules, the gap in r²SCAN+rVV10 was typically 35 to 45% narrower than by G₀W₀ in our tests."], "values": {"formation_energy_eV_per_atom": -0.123, "energy_above_hull_meV_per_atom": 178, "cohesive_energy_eV_per_atom": 4.89, "band_gap_eV": 3.2, "gap_is_direct": false, "least_direct_gap_eV": 3.24, "density_g_per_cm3": 1.51, "volume_Å3_per_atom": 9.56, "magnetic_order": "none", "covalent_groups_of_non_metals_per_formula_unit": {"C14H14O2S2": 1}, "dimensions_of_bonding": 0, "is_polar": false, "nearest_neighbours_Å": {"C–H": 1.08, "C–C": 1.37, "C–O": 1.37, "C–S": 1.75}, "neighbours": {"C1": "1 H at 1.08 Å and 2 C at 1.39 Å (C–C–C 117°)", "C2": "3 C (1 at 1.40, 1 at 1.41 and 1 at 1.45 Å)", "C3 and C6": "1 O at 1.37 Å and 2 C at 1.37 to 1.47 Å", "C4": "2 C at 1.37 and 1.45 Å (107° apart) and 1 S at 1.75 Å", "C5": "3 H at 1.09 Å and 1 S at 1.81 Å", "C7": "3 H at 1.09 Å and 1 C at 1.47 Å", "H1, H2, H3, H4, H5, H6 and H7": "1 C at 1.08 to 1.09 Å", "O": "2 C at 1.37 Å (107° apart)", "S": "2 C at 1.75 and 1.81 Å (101° apart)"}, "lowest_mixture_of_other_formulas": [{"formula": "CH4", "space_group": "I-43m", "share_of_atoms": 0.391, "formation_energy_eV_per_atom": -0.258, "structure_is_from": "the Materials Project"}, {"formula": "C", "share_of_atoms": 0.359}, {"formula": "H2O", "space_group": "R-3", "share_of_atoms": 0.188, "formation_energy_eV_per_atom": -1.067, "structure_is_from": "the Materials Project"}, {"formula": "S", "share_of_atoms": 0.062}], "energy_above_that_mixture_meV_per_atom": 178}, "structure": {"cell": {"a": 17.401, "b": 8.941, "c": 8.824, "beta": 117.01}, "sites": [["C", "8f", 0.0341, 0.242, 0.2297], ["C", "8f", 0.0352, 0.0367, 0.7308], ["C", "8f", 0.0656, 0.104, 0.2117], ["C", "8f", 0.0906, 0.1433, 0.7043], ["C", "8f", 0.1354, 0.3758, 0.9302], ["C", "8f", 0.1477, 0.0619, 0.6707], ["C", "8f", 0.2194, 0.1045, 0.6345], ["H", "8f", 0.0612, 0.3451, 0.2106], ["H", "8f", 0.0977, 0.3192, 0.9831], ["H", "8f", 0.1315, 0.4961, 0.9459], ["H", "8f", 0.2026, 0.34, 0.9941], ["H", "8f", 0.2063, 0.0714, 0.5057], ["H", "8f", 0.2291, 0.2251, 0.6475], ["H", "8f", 0.2214, 0.4522, 0.2774], ["O", "8f", 0.1334, 0.088, 0.1742], ["S", "8f", 0.089, 0.3386, 0.7041]], "relaxed_in": "r²SCAN+rVV10", "before_relaxation": {"source": "a measured one from the Crystallography Open Database", "space_group": "C2/c", "cell": {"a": 18.106, "b": 8.936, "c": 9.3, "beta": 117.6}, "sites": [["C", "8f", 0.0317, 0.2367, 0.2293], ["C", "8f", 0.0337, 0.0409, 0.7308], ["C", "8f", 0.063, 0.1003, 0.2126], ["C", "8f", 0.0876, 0.1481, 0.7064], ["C", "8f", 0.1342, 0.3761, 0.9272], ["C", "8f", 0.1414, 0.0683, 0.6725], ["C", "8f", 0.2097, 0.1108, 0.6355], ["H", "8f", 0.0531, 0.3259, 0.213], ["H", "8f", 0.1001, 0.331, 0.9695], ["H", "8f", 0.1382, 0.4818, 0.9482], ["H", "8f", 0.1888, 0.3325, 0.9789], ["H", "8f", 0.1978, 0.0738, 0.53], ["H", "8f", 0.2146, 0.2178, 0.6371], ["H", "8f", 0.2389, 0.4317, 0.2846], ["O", "8f", 0.1272, 0.0831, 0.1742], ["S", "8f", 0.0878, 0.3442, 0.7112]]}}, "measured": ["Measured at 298 K: a = 18.106 Å, b = 8.936 Å, c = 9.300 Å and β = 117.60° (Choi et al., Acta Crystallographica E, 2006; COD 2209539). The relaxed volume is 8.3% smaller. In the measured cell, the relaxed fractional coordinates put every atom but H within 0.19 Å of its measured place, and every H within 0.35 Å. A measured place of H is often rough, above all where it was found with X-rays, which hardly see H and put it too near the atom that it is bonded to."], "notes_on_the_results": {"notes": ["DFT reaches this structure both by itself and after a learned potential has taken the relaxation's first steps. No distortion of lower symmetry was looked for, except any that an order of spins or orbitals brings, so the crystal may be unstable against one.", "Its volume ends 8% smaller than in the measured structure from which it began. The calculation leaves out thermal and zero-point expansion.", "The strongest bonds, judged by their lengths, form separate C₁₄H₁₄O₂S₂ groups, and the shortest contact between those is H–H at 2.27 Å. Between atoms other than H it is C–O at 3.36 Å.", "No moments survive from a start with parallel spins.", "The band gap is indirect, from Γ to a point near k = (0, 0.63, 0). The least direct gap lies at Γ. Here k is in the reciprocal axes of the conventional cell."]}, "run_times": {"relaxation_and_ground_state": ["The learned potential PET-MAD, first guess at the structure, which DFT may not use (64 atoms): 38 s on 4 vCPUs (AMD EPYC).", "r²SCAN+rVV10 single point, 2 runs (64 atoms, 16 k-points, spin-polarised): 11 to 13 s each on 16 vCPUs (Intel Xeon).", "r²SCAN+rVV10 relaxation, 5 runs (64 atoms): from 11 s (16 k-points, 2 steps) to 48 s (72 k-points, 2 steps) on 16 vCPUs (Intel Xeon), summing to 2.0 min.", "r²SCAN+rVV10 single point with band energies, 3 runs (64 atoms, 16 k-points): from 8 s (bands at 15 k-points) to 36 s (bands at 65 k-points) on 16 vCPUs (Intel Xeon), summing to 55 s.", "Together these used 56 vCPU-minutes."]}}